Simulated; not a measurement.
{"stack_from_the_bottom_up": "W(110) | about 45 O atoms per nm² | W(110)", "subject": "The electrical resistance and the adhesion of a join that holds foreign atoms, such as an etch, a precursor or the air leaves, as at the floor of a via in a chip's wiring.", "series": ["Conductors on both sides of about 45 O atoms per nm² (what changes is the conductor)", "W(110) | about 45 O atoms per nm² | another conductor (what changes is that conductor, and with it the match of the lattices)", "O between two crystals of W(110) (what changes is its amount)"], "method": {"structure": "Plane-wave PAW r²SCAN in our DFT code, at 0 K, with a smooth cutoff centred on 540 eV and no spin–orbit coupling. The slab has 110 atoms and 57 Å², with vacuum beyond it and a dipole correction. Its crystals share one plane lattice, at which each bulk was relaxed along the normal. Each lead's outer planes keep that bulk's spacing, and the upper ones move as one block. The rest was relaxed with 14 k-points in the plane and 0.2 eV of Gaussian smearing, without spin.", "search": "The learned potentials PET-MAD-XS and PET-MAD proposed forms, in 2,385 relaxations and short anneals. Those varied each crystal's translation and twin, the foreign atoms' places, and the number of each lead's atoms at its face (by whole formula units), which come from or go to its bulk. The first, independent searches ended 0.00, 0.18, 0.23 and 0.24 J/m² over PET-MAD's lowest, and others went on from their forms, so a lower one may well exist. r²SCAN relaxed 13 forms, and the lowest that kept both leads' crystals whole is given, whose start PET-MAD had put 0.09 J/m² over its own. The faces, their orientation and the repeat were chosen, and the foreign atoms were kept at the join and from forming a gas's molecules, so their loss wasn't tried.", "resistance": "Landauer transmission at zero bias between two semi-infinite perfect crystals, from plane-wave PAW DFT in our DFT code, in r²SCAN, PBEsol, LAK (the meta-GGA of Lebeda, Aschebrock and Kümmel) and PBEsol+SOC (with spin–orbit coupling), all on one structure. The junction's potential comes from a slab of 190 atoms, with about 15 Å or more of each crystal, k-points that span 38 Å or more, a Gaussian smearing of 0.1 eV and no search for lower electronic states. Each crystal's potential comes from a bulk run of its own. The plane waves fade out smoothly around 540 eV in r²SCAN, 510 eV in PBEsol, 570 eV in LAK and 510 eV in PBEsol+SOC. The conductance per area, G, is averaged over the electrons' energies at 300 K, with the atoms at rest, and is summed over 1,261 inequivalent k-points in r²SCAN, which the program refined. With G₁ and G₂ the perfect crystals' ballistic conductances, the specific resistance is 1/G − (1/G₁ + 1/G₂)/2, a formula that takes the arriving electrons' directions to be randomised. 1 fΩ m² is 10⁻¹⁵ Ω m².", "adhesion": "The work of separation is the least that was found for a cut at the join, with the foreign atoms free to take any place on either face, so a fast crack may need more. The leads' atoms only relax after each such move, though that can rebuild a face. None comes from or goes to the bulk on parting, so the faces keep any vacancies of the join. The potentials relaxed 809 partings, and r²SCAN their best 6. Those came from two independent searches, whose works differed by 0.10 J/m². They tried other places for the foreign atoms only in cuts that ran among them or within about a plane of the nearest, though then from any depth, and only relaxed the other cuts. Each half keeps the stack's plane lattice, and was shaken and relaxed by r²SCAN, with no other search for reconstructions. The energies are single points with 30 k-points and 0.15 eV of smearing, extrapolated to none, each with a search for lower electronic states, which tries other magnetic orders in r²SCAN only. PBEsol and RPBE use r²SCAN's structures, scaled evenly to their own mean volume of the two leads."}, "checks_and_errors": {"resistance": "This method missed its lab check. On sharp joins of 27 pairs of elemental metals, the main method differed from the resistances measured in cold, mostly sputtered multilayers by a factor of 1.8 on average, with 16 too high, and several off by over threefold. A magnet counted by a quarter of the sum of its two spins' resistances. Without the 4 pairs that mix most in those samples the mean factor was 1.6. Where two pairs' measurements differ by over 75%, it ordered them rightly 83% of the time. Through a layer of h-BN it was many orders of magnitude under the one measurement, whose transferred sheet may not have been in clean contact. We found no usable measurement for a conducting liner, a residue or a compound's join. As a second code, SIESTA with TBtrans repeated 88 of our smaller junctions in PBEsol, on the same structures and by the same formula. Of those, 53 had a liner or residue, and 81 were drawn at random. It gave no result on 2 more. It hadn't finished 2 more. Our DFT code's whole resistance differed from SIESTA's by a median 1.9%, and by at most 17%.", "adhesion": "Works of adhesion missed our lab check, on 12 similar pairs, nearly all with Cu. Clean cells at 0 K differed from the measurements, most of which were made hot, by 99% of their size on average (10 too high).", "our_tests_of_these_stacks": "In 12 stacks, longer leads with refined k-points moved the resistance by under 4%, but by 9% through graphene. In eight, denser k-points moved the work by under 1%. The structure is far less sure. Nearly tied forms have differed twofold in resistance. In ten such joins a repeat of 1.6 to 2 times the area, with nearly the same amount, changed the resistance by a median 11% and by up to 33%. It changed the work by a median 11% and by up to 43%, except that the weakest join's doubled. Those changes include any misses of the searches. In 12 drawn at random, a search of twice the effort from another seed ended over 0.01 J/m² lower twice and higher twice, by up to 0.09 J/m² (about 4% of a typical work). ", "limits": "A join with foreign atoms is in the lowest form that was found with the conductors' faces free to rearrange, and not as a process would leave it. Leads of one conductor are aligned or twinned, so their clean join has no ordinary grain boundary and little or no resistance, whereas two conductors' has its own. The repeat is too small for wide islands. Semilocal functionals can make an oxide or a halide conduct too well."}, "layers_in_r²SCAN": {"lower W": {"crystal": "bcc", "surface_cells": 8, "principal_strains_in_the_plane_percent": [0.0, 0.0], "strain_along_the_normal_percent": 0.0}, "O": {"atoms": {"O": 26}, "atoms_per_nm2": 45.8, "range_of_their_heights_A": 7.08}, "upper W": {"crystal": "bcc", "surface_cells": 8, "principal_strains_in_the_plane_percent": [0.0, 0.0], "strain_along_the_normal_percent": 0.0, "least_angle_between_its_closest_rows_and_those_of_the_crystal_below_deg": 0}, "the_conductor's_atoms_at_the_join_beyond_two_perfect_faces": 4}, "resistance": {"by_method": {"r²SCAN": {"specific_resistance_fOhm_m2": 150, "conductance_per_fOhm_m2": 0.006629, "perfect_crystal's_ballistic_conductance_per_fOhm_m2": 0.803, "percent_of_channels_reflected": 99.2, "program's_estimate_of_the_k_sum's_error_in_the_conductance_percent": 1.0}, "PBEsol": {"specific_resistance_fOhm_m2": 70.7, "conductance_per_fOhm_m2": 0.01392, "perfect_crystal's_ballistic_conductance_per_fOhm_m2": 0.885, "percent_of_channels_reflected": 98.4, "program's_estimate_of_the_k_sum's_error_in_the_conductance_percent": 1.0}, "LAK": {"specific_resistance_fOhm_m2": 237, "conductance_per_fOhm_m2": 0.004197, "perfect_crystal's_ballistic_conductance_per_fOhm_m2": 0.698, "percent_of_channels_reflected": 99.4, "program's_estimate_of_the_k_sum's_error_in_the_conductance_percent": 1.0}, "PBEsol+SOC": {"specific_resistance_fOhm_m2": 79.3, "conductance_per_fOhm_m2": 0.01241, "perfect_crystal's_ballistic_conductance_per_fOhm_m2": 0.749, "percent_of_channels_reflected": 98.3, "program's_estimate_of_the_k_sum's_error_in_the_conductance_percent": 1.0}}, "range_across_methods_as_percent_of_their_mean": 123.9, "what_it_adds_to_a_via_of_10_by_10_nm_in_r²SCAN_ohm": 1500}, "adhesion": {"the weakest cut": {"work_of_separation_J_m2": {"r²SCAN": 0.11, "PBEsol": 0.0, "RPBE": -0.01}, "O_atoms_on_each_half": {"lower": 18, "upper": 8}, "outer_layers_of_each_relaxed_half_ending_at_its_face": {"lower": "8 O + 4 W (over 1.8 Å) / 2 O", "upper": "8 W / 8 W / 8 O"}, "work_functions_of_the_parted_faces_in_r²SCAN_eV": {"lower half": 6.11, "upper half": 6.42}}}, "other_low_forms": [{"r²SCAN_energy_over_the_given_form_J_m2": 0.124, "r²SCAN_specific_resistance_fOhm_m2": 3860, "doubts": ["Some of these results are doubtful; see the notes after them."], "notes_on_the_results": {"doubts": ["In r²SCAN: under 1% of the channels pass, so this is tunnelling, for which the method gives only trends and orders of magnitude."]}}, {"r²SCAN_energy_over_the_given_form_J_m2": 0.131, "the_conductor's_atoms_at_the_join_beyond_two_perfect_faces": 5, "r²SCAN_specific_resistance_fOhm_m2": 13.9}], "with_copper_for_comparison": {"Cu(111) | about 45 O atoms per nm² | Cu(111)": {"specific_resistance_fOhm_m2": {"r²SCAN": 25.1, "PBEsol": 12.0, "LDA": 11.5}, "work_of_separation_J_m2": {"r²SCAN": 0.93, "PBEsol": 0.71, "RPBE": 0.34}, "notes": ["On parting, 4 Cu of the leads moved by over 1 Å (up to 1.6), and the work includes whatever that rebuilding gains.", "r²SCAN's resistance is with spin, and with moments of up to 0.6 μB at or near the join. Without spin the same structure has 12.2 fΩ m² (51% less). PBEsol kept moments too, so the value without spin needn't be the truer one."]}}, "bonds_and_charges_in_r²SCAN": {"O": {"its_atoms": {"O": {"atoms": 26, "mean_bader_charge_e": -1.06}}, "their_neighbours": {"O-O": {"shortest_A": 2.43}, "O-W": {"shortest_A": 1.67, "within_2.53_A": {"for_each_atom": 2.6, "mean_A": 2.03}}}, "the_leads'_atoms_within_its_range_of_heights": {"W": {"atoms": 4, "mean_bader_charge_e": 2.98}}, "the_leads'_atoms_that_it_touches_beyond_that_range": {"W": {"atoms": 16, "mean_bader_charge_e": 0.94}}}, "the leads' deeper relaxed planes": {"lower W": {"W": {"atoms": 16, "mean_bader_charge_e": 0.02}}, "upper W": {"W": {"atoms": 16, "mean_bader_charge_e": 0.03}}}, "net_bader_charge_e_per_nm2": {"O": -48.7}}, "notes": ["From the bottom up, the repeat's layers of atoms around the O are 8 W / 8 W / 8 O / 4 O + 1 W (over 1.1 Å) / 1 W / 6 O + 2 W (over 1.1 Å) / 8 O / 8 W / 8 W, with 2.2, 1.2, 2.4, 1.1, 1.0, 2.3, 1.3 and 2.2 Å between their mean heights. One plane there is crossed by no bond of under 3.16 Å between the leads' atoms.", "On parting, 3 W of the leads moved by over 1 Å (up to 4.3), and the work includes whatever that rebuilding gains.", "A small or negative work, as in r²SCAN, PBEsol and RPBE, is unsure, since these methods have no long-range dispersion and only r²SCAN relaxed the gap. A negative one can mean that the rearranged halves lie lower, or that the faces repel at that gap in that method.", "In r²SCAN and LAK: under 1% of the channels pass, so this is tunnelling, for which the method gives only trends and orders of magnitude.", "r²SCAN found moments of up to 0.3 μB in the lower half, counting the slab's far faces. The other methods' single points lost them, so those moments may be an artefact of r²SCAN."], "structure": {"about": "The relaxed slab. Its first 16 atoms and its next 16 are perfect crystal, which the lower and the upper lead continue.", "cell_A": [[7.7624, 0.0, 0.0], [2.5875, 7.3185, 0.0], [0.0, 0.0, 42.0]], "atoms_A": [["W", 5.175, 3.659, 8.741], ["W", 5.175, 6.404, 8.741], ["W", 2.587, 1.83, 8.741], ["W", 2.587, 4.574, 8.741], ["W", 0.0, 0.0, 8.741], ["W", 7.762, 2.744, 8.741], ["W", 7.762, 5.489, 8.741], ["W", 5.175, 0.915, 8.741], ["W", 6.469, 4.574, 6.5], ["W", 3.881, 0.0, 6.5], ["W", 3.881, 2.744, 6.5], ["W", 3.881, 5.489, 6.5], ["W", 1.294, 0.915, 6.5], ["W", 1.294, 3.659, 6.5], ["W", 9.056, 6.404, 6.5], ["W", 6.469, 1.83, 6.5], ["W", 8.398, 6.386, 31.615], ["W", 5.811, 1.812, 31.615], ["W", 5.811, 4.557, 31.615], ["W", 5.811, 7.301, 31.615], ["W", 3.223, 2.727, 31.615], ["W", 3.223, 5.472, 31.615], ["W", 0.636, 0.897, 31.615], ["W", 8.398, 3.642, 31.615], ["W", 7.105, 5.472, 33.856], ["W", 4.517, 0.897, 33.856], ["W", 4.517, 3.642, 33.856], ["W", 4.517, 6.386, 33.856], ["W", 1.93, 1.812, 33.856], ["W", 1.93, 4.557, 33.856], ["W", 9.692, 7.301, 33.856], ["W", 7.105, 2.727, 33.856], ["W", 1.224, 1.035, 15.473], ["W", 8.976, 3.756, 15.468], ["W", 8.948, 6.496, 15.434], ["W", 6.404, 1.91, 15.49], ["W", 6.369, 4.661, 15.486], ["W", 3.807, 0.125, 15.461], ["W", 3.782, 2.847, 15.475], ["W", 3.775, 5.606, 15.498], ["W", 2.571, 1.863, 13.227], ["W", 2.576, 4.601, 13.229], ["W", 7.745, 0.031, 13.233], ["W", 7.74, 2.779, 13.234], ["W", 7.744, 5.521, 13.245], ["W", 5.156, 0.951, 13.227], ["W", 5.154, 3.693, 13.245], ["W", 5.151, 6.438, 13.243], ["W", 3.873, 2.747, 10.977], ["W", 3.877, 5.492, 10.984], ["W", 1.288, 0.917, 10.984], ["W", 9.046, 3.664, 10.98], ["W", 9.055, 6.409, 10.983], ["W", 6.462, 1.836, 10.98], ["W", 6.461, 4.58, 10.978], ["W", 3.878, 0.0, 10.985], ["W", 1.99, 1.672, 24.909], ["W", 2.022, 4.457, 24.881], ["W", 9.772, 7.197, 24.862], ["W", 7.222, 2.605, 24.834], ["W", 7.2, 5.354, 24.883], ["W", 4.598, 0.761, 24.927], ["W", 4.659, 3.541, 24.921], ["W", 4.606, 6.291, 24.884], ["W", 0.648, 0.866, 27.124], ["W", 8.412, 3.608, 27.105], ["W", 8.422, 6.35, 27.125], ["W", 5.839, 1.782, 27.123], ["W", 5.834, 4.527, 27.128], ["W", 5.83, 7.271, 27.135], ["W", 3.243, 2.695, 27.118], ["W", 3.242, 5.44, 27.12], ["W", 9.698, 7.298, 29.375], ["W", 7.107, 2.721, 29.37], ["W", 7.116, 5.468, 29.378], ["W", 4.52, 0.896, 29.372], ["W", 4.522, 3.636, 29.377], ["W", 4.524, 6.382, 29.379], ["W", 1.928, 1.81, 29.371], ["W", 1.937, 4.551, 29.376], ["W", 3.866, 2.344, 21.951], ["O", 2.862, 4.166, 16.668], ["O", 4.034, 5.187, 19.055], ["O", 6.233, 6.854, 19.19], ["O", 2.106, 2.042, 21.485], ["O", 8.935, 6.222, 18.911], ["O", 5.533, 4.97, 23.703], ["O", 8.026, 5.071, 16.624], ["O", 9.49, 7.214, 21.308], ["O", 2.881, 1.381, 16.724], ["W", 4.534, 6.696, 18.536], ["O", 5.237, 2.189, 23.453], ["W", 8.104, 1.264, 21.325], ["O", 8.047, 1.334, 23.364], ["O", 3.287, 7.002, 16.989], ["O", 8.098, 6.786, 23.701], ["O", 8.049, 2.35, 16.67], ["O", 2.967, 3.126, 23.662], ["O", 5.453, 3.24, 16.662], ["O", 8.136, 4.046, 23.685], ["O", 4.294, 3.802, 21.24], ["W", 7.911, 6.624, 20.222], ["O", 5.478, 0.478, 16.655], ["O", 1.088, 0.552, 19.674], ["O", 7.543, 5.2, 21.065], ["O", 5.486, 5.997, 16.772], ["O", 4.65, 1.068, 20.971], ["O", 2.961, 0.451, 23.643], ["O", 2.946, 5.867, 23.688], ["O", 7.165, 2.551, 20.807]]}, "run_times": ["r²SCAN relaxation of a bulk crystal, in our DFT code (1 atoms): 5 s on 8 vCPUs (AMD EPYC).", "r²SCAN relaxation of the bulk crystals on their common plane lattice, in our DFT code (1 atoms): 9 s on 16 vCPUs (AMD EPYC).", "search for the stack's forms with the learned potentials PET-MAD-XS and PET-MAD, 7 runs (110 to 111 atoms): 1,147 to 4,245 s each on 16 vCPUs (AMD EPYC, Intel Xeon).", "r²SCAN relaxation of the stack, in our DFT code, 13 runs (109 to 112 atoms): 21 to 73 s each on one H200.", "r²SCAN single point of a strained bulk crystal, in our DFT code (1 atoms): 16 s on 16 vCPUs (AMD EPYC).", "r²SCAN single point, in our DFT code, 3 runs (110 to 111 atoms): 64 to 116 s each on one H200.", "search for the weakest cut with the learned potentials PET-MAD-XS and PET-MAD, 2 runs (110 atoms): 421 to 644 s each on 16 vCPUs (AMD EPYC, Intel Xeon).", "r²SCAN relaxation of one of the parted halves, in our DFT code, 12 runs (47 to 63 atoms): 71 to 934 s each on 16 vCPUs (AMD EPYC, Intel Xeon).", "r²SCAN single point, in our DFT code, 2 runs (48 to 62 atoms): 1,205 to 2,136 s each on 16 vCPUs (AMD EPYC, Intel Xeon).", "PBEsol relaxation of a bulk crystal, in our DFT code (1 atoms): 5 s on 16 vCPUs (AMD EPYC).", "PBEsol single point, in our DFT code, 2 runs (48 to 62 atoms): 296 to 854 s each on 16 vCPUs (AMD EPYC, Intel Xeon).", "RPBE relaxation of a bulk crystal, in our DFT code (1 atoms): 6 s on 16 vCPUs (AMD EPYC).", "RPBE single point, in our DFT code, 2 runs (48 to 62 atoms): 779 to 1,534 s each on 16 vCPUs (AMD EPYC, Intel Xeon).", "PBEsol single point, in our DFT code (110 atoms): 452 s on 32 vCPUs (AMD EPYC).", "RPBE single point, in our DFT code (110 atoms): 827 s on 32 vCPUs (Intel Xeon).", "r²SCAN transmission in our DFT code, 3 runs (190 to 191 atoms): 89 to 123 s each on one H200.", "r²SCAN transmission in our DFT code, 2 runs (190 atoms): 6,874 to 17,522 s each on 32 vCPUs (AMD EPYC, AMD EPYC 9755).", "PBEsol transmission in our DFT code (190 atoms): 90 s on one H200.", "PBEsol transmission in our DFT code (190 atoms): 8,068 s on 32 vCPUs (Intel Xeon).", "LAK transmission in our DFT code (190 atoms): 99 s on one H200.", "LAK transmission in our DFT code (190 atoms): 22,585 s on 32 vCPUs (Intel Xeon).", "PBEsol+SOC transmission in our DFT code, 2 runs (190 atoms): 536 to 2,874 s each on one H100."]}